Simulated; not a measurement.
{"formula": "La8CoZn2", "space_group": "C2/m", "property": "relaxed structure and formation energy", "method": {"name": "r²SCAN", "program": "dft", "known_error": "On magnetic metals in our tests, it missed measured formation enthalpies by 0.08 eV per atom and volumes by 2% on average. Its competing phases and elements may have used any of our builds. Put on one zero, their energies agreed within 0.13 meV per atom in nine of ten, but about one magnetic run in fifty ended in another state."}, "notes": ["DFT took every step of the relaxation. No distortion of lower symmetry was looked for, except any that an order of spins or orbitals brings, so the crystal may be unstable against one.", "The hull is built from a list of measured and predicted phases of these elements, in the same method. Most of those were relaxed by a learned potential and then loosely by DFT, which in a few left the potential's cell as it was.", "In our tests the cohesive energies of 22 transition metals missed by 0.4 eV per atom on average, and a compound carries its elements' errors in proportion.", "The states at the Fermi level are averaged over about 0.1 eV.", "A label such as La1 counts that element's sites, in the structure's order.", "The formation energy is relative to double hcp La, ferromagnetic fcc Co (lower in r²SCAN than its usual form) and hcp Zn.", "Our list of phases has no other structure of this formula, so none was compared.", "r²SCAN puts the magnetic metals Cr, Fe and Co too low in energy beside many of their compounds, so one that has been made can seem unstable, most of all where that element is among its competing phases. In our tests, the formation energies of CoSb, Co₂P, Zr₂Co, HfCo₂, FeGe, FeSi and Cr₃Si lay about 0.1 to 0.2 eV per atom above measured ones, but those of Pt's alloys with Cr or Fe (CrPt₃, FePt, FePt₃ and Fe₃Pt) lay about as far below.", "r²SCAN can give a metal moments that are too large, or that the real one lacks, and can choose the wrong order."], "caution": "Some of these results are doubtful; see the notes after them.", "values": {"formation_energy_eV_per_atom": -0.11, "energy_above_hull_meV_per_atom": 45, "cohesive_energy_eV_per_atom": 3.67, "band_gap_eV": 0.0, "states_at_fermi_level_per_eV_per_atom": 0.9, "unenhanced_sommerfeld_coefficient_mJ_per_K2_per_mol_of_atoms": 2.11, "density_g_per_cm3": 6.5, "volume_Å3_per_atom": 30.21, "magnetic_order": "antiferromagnetic", "kind_of_order_is_decided_in_this_method": true, "net_moment_μB_per_formula_unit": 0.0, "dimensions_of_bonding": 3, "is_polar": false, "nearest_neighbours_Å": {"La–Co": 3.04, "La–Zn": 3.04}, "neighbours": {"La1": "1 Co at 3.14 Å, 10 La at 3.53 to 3.96 Å and 2 Zn at 3.65 Å", "La2": "1 Co at 3.04 Å, 3 Zn (2 at 3.15 and 1 at 3.17 Å) and 7 La at 3.45 to 3.84 Å", "La3": "3 Zn (1 at 3.04 and 2 at 3.34 Å) and 8 La at 3.45 to 3.96 Å [1 more Zn at 3.88 Å]", "La4": "2 Co at 3.06 Å, 8 La (1 at 3.12 and 7 at 3.57 to 4.05 Å) and 1 Zn at 3.21 Å", "Co": "8 La (2 at 3.04, 4 at 3.06 and 2 at 3.14 Å) [cube]", "Zn": "9 La at 3.04 to 3.65 Å"}, "lowest_mixture_of_other_formulas": [{"formula": "La2Zn", "space_group": "I4/mmm", "share_of_atoms": 0.545, "formation_energy_eV_per_atom": -0.242, "structure_is_by_analogy": true}, {"formula": "La4Co", "space_group": "I4_1/amd", "share_of_atoms": 0.455, "formation_energy_eV_per_atom": -0.05, "structure_is_from": "Alexandria"}], "energy_above_that_mixture_meV_per_atom": 45}, "structure": {"cell": {"a": 18.698, "b": 5.259, "c": 6.904, "beta": 101.78}, "sites": [["La", "4i", 0.088, 0, 0.4385], ["La", "4i", 0.1579, 0, 0.9534], ["La", "4i", 0.2976, 0, 0.6953], ["La", "4i", 0.4738, 0, 0.2008], ["Co", "2a", 0, 0, 0], ["Zn", "4i", 0.3085, 0, 0.2624]], "relaxed_in": "r²SCAN", "before_relaxation": {"source": "a calculated one from the Alexandria database", "space_group": "C2/m", "cell": {"a": 18.624, "b": 5.354, "c": 6.905, "beta": 109.43}, "sites": [["La", "4i", 0.0875, 0, 0.4125], ["La", "4i", 0.1567, 0, 0.9534], ["La", "4i", 0.2912, 0, 0.7104], ["La", "4i", 0.4835, 0, 0.2006], ["Co", "2a", 0, 0, 0], ["Zn", "4i", 0.3253, 0, 0.2955]]}}, "notes_on_the_results": {"notes": ["Started from a learned potential's guess instead, DFT relaxes the crystal into another form, which isn't clearly lower."]}, "run_times": {"relaxation_and_ground_state": ["The learned potential PET-OMat, first guess at the structure, which DFT may not use (11 atoms): 13 s on 4 vCPUs (Intel Xeon).", "r²SCAN single point, 2 runs (11 atoms, 36 k-points, spin-polarised): 36 to 42 s each on 4 vCPUs (AMD EPYC).", "r²SCAN single point, 33 runs: from 8 s (11 atoms, 162 k-points, light settings) to 3.0 min (22 atoms, 144 k-points, spin-polarised) on 16 vCPUs, summing to 25 min.", "r²SCAN relaxation, 6 runs (spin-polarised): from 20 s (11 atoms, 48 k-points, 2 steps) to 2.5 min (11 atoms, 120 k-points, 8 steps) on 16 vCPUs, summing to 8.1 min.", "r²SCAN single point with band energies (22 atoms, 144 k-points, bands at 202 k-points, spin-polarised): 3.6 min on 16 vCPUs (AMD EPYC).", "Together these used 9.8 vCPU-hours."]}}